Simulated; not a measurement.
{"formula": "Sr2Pd2Sb3", "space_group": "Cmcm", "property": "relaxed structure and formation energy", "method": {"name": "r²SCAN+rVV10", "program": "dft"}, "notes": ["The values with spin–orbit coupling rest on a further run, with no atom moved. All the others leave it out.", "The hull is built from a list of measured and predicted phases of these elements, in the same method. Most of those were relaxed by a learned potential and then loosely by DFT, which in a few left the potential's cell as it was.", "In our tests the cohesive energies of 22 transition metals missed by 0.4 eV per atom on average, and a compound carries its elements' errors in proportion.", "The states at the Fermi level are averaged over about 0.1 eV.", "A label such as Sr1 counts that element's sites, in the structure's order.", "The formation energy is relative to fcc Sr (ferromagnetic in r²SCAN+rVV10, unlike the real metal; the moments lower that metal by about 8 meV per Sr atom), fcc Pd (ferromagnetic in r²SCAN+rVV10, unlike the real metal; the moments lower that metal by about 10 meV per Pd atom) and rhombohedral Sb.", "Our list of phases has no other structure of this formula, so none was compared."], "values": {"formation_energy_eV_per_atom": -0.85, "energy_above_hull_meV_per_atom": 73, "cohesive_energy_eV_per_atom": 3.87, "band_gap_eV": 0.0, "states_at_fermi_level_per_eV_per_atom": 0.31, "unenhanced_sommerfeld_coefficient_mJ_per_K2_per_mol_of_atoms": 0.73, "density_g_per_cm3": 7.0, "volume_Å3_per_atom": 25.54, "magnetic_order": "none", "formation_energy_with_spin_orbit_eV_per_atom": -0.847, "band_gap_with_spin_orbit_eV": 0.0, "states_at_fermi_level_with_spin_orbit_per_eV_per_atom": 0.32, "dimensions_of_bonding": 3, "is_polar": false, "nearest_neighbours_Å": {"Pd–Sb": 2.71, "Sr–Pd": 3.16, "Sr–Sb": 3.28}, "neighbours": {"Sr1": "9 Sb (4 at 3.28, 1 at 3.66 and 4 at 3.74 Å) and 2 Sr at 4.06 Å", "Sr2": "6 Pd (2 at 3.16 and 4 at 3.35 Å) and 8 Sb (4 at 3.31, 2 at 3.42 and 2 at 3.84 Å)", "Pd": "4 Sb (1 at 2.71, 1 at 2.73 and 2 at 2.80 Å), 3 Pd (1 at 2.88 and 2 at 3.16 Å) and 3 Sr (1 at 3.16 and 2 at 3.35 Å)", "Sb1": "6 Pd (2 at 2.71 and 4 at 2.80 Å) and 5 Sr (2 at 3.42, 1 at 3.66 and 2 at 3.84 Å)", "Sb2": "1 Pd at 2.73 Å, 2 Sb at 2.96 and 3.21 Å and 6 Sr (2 at 3.28, 2 at 3.31 and 2 at 3.74 Å)"}, "lowest_mixture_of_other_formulas": [{"formula": "SrPd2Sb2", "space_group": "P4/nmm", "share_of_atoms": 0.714, "formation_energy_eV_per_atom": -0.828, "structure_is_from": "the Materials Project"}, {"formula": "SrSb", "space_group": "P-62m", "share_of_atoms": 0.286, "formation_energy_eV_per_atom": -1.161, "structure_is_by_analogy": true}], "energy_above_that_mixture_meV_per_atom": 73}, "structure": {"cell": {"a": 4.754, "b": 20.698, "c": 7.269}, "sites": [["Sr", "4c", 0, 0.0436, 0.25], ["Sr", "4c", 0, 0.8393, 0.25], ["Pd", "8f", 0, 0.2969, 0.5519], ["Sb", "4c", 0, 0.2204, 0.25], ["Sb", "8f", 0, 0.4242, 0.0461]], "relaxed_in": "r²SCAN+rVV10", "before_relaxation": {"source": "a calculated one from the Alexandria database", "space_group": "Cmcm", "cell": {"a": 4.802, "b": 21.051, "c": 7.319}, "sites": [["Sr", "4c", 0, 0.0403, 0.25], ["Sr", "4c", 0, 0.8393, 0.25], ["Pd", "8f", 0, 0.2964, 0.5503], ["Sb", "4c", 0, 0.2199, 0.25], ["Sb", "8f", 0, 0.4234, 0.0435]]}}, "notes_on_the_results": {"notes": ["DFT reaches this structure both by itself and after a learned potential has taken the relaxation's first steps. No distortion of lower symmetry was looked for, except any that an order of spins or orbitals brings, so the crystal may be unstable against one.", "No moments survive from a start with parallel spins."], "on_the_method": {"known_error": "On compounds with a large volume per atom in our tests, it missed measured formation enthalpies by 0.06 eV per atom and volumes by 1.7% on average. Its competing phases and elements may have used any of our builds. Put on one zero, their energies agreed within 0.13 meV per atom in nine of ten, but about one magnetic run in fifty ended in another state."}}, "run_times": {"relaxation_and_ground_state": ["The learned potential PET-MAD, first guess at the structure, which DFT may not use (14 atoms): 13 s on 4 vCPUs (AMD EPYC).", "r²SCAN+rVV10 single point, 2 runs (14 atoms, 36 k-points, spin-polarised): 30 to 32 s each on 4 vCPUs (Intel Xeon).", "r²SCAN+rVV10 single point, 3 runs (14 atoms): from 13 s (135 k-points, light settings) to 24 s (288 k-points) on 16 vCPUs (Intel Xeon), summing to 53 s.", "r²SCAN+rVV10 relaxation, 2 runs (14 atoms): 15 s (48 k-points, 5 steps) and 28 s (135 k-points, 7 steps) on 16 vCPUs (Intel Xeon).", "r²SCAN+rVV10 single point with band energies (14 atoms, 120 k-points, bands at 152 k-points): 24 s on 16 vCPUs (Intel Xeon).", "r²SCAN+rVV10 single point with density of states (14 atoms, 48 k-points, 384-point k-mesh for the density of states): 17 s on 16 vCPUs (Intel Xeon).", "r²SCAN+rVV10+SOC single point with density of states (14 atoms, 48 k-points, 384-point k-mesh for the density of states): 63 s on 16 vCPUs (Intel Xeon).", "Together these used 58 vCPU-minutes."]}}